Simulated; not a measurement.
{"formula": "BeF2", "space_group": "P3_121", "property": "orbital make-up of the electronic states", "method": {"name": "r²SCAN, with Löwdin's projections of the states", "program": "our DFT code", "known_error": "In our tests on 61 crystals, our DFT code and VASP agreed within 0.05 eV on a centre and 1 point on a share nine times in ten, but another choice of orbitals often changes a share by 10 to 60% of itself, and typically moves a centre by 0.1 eV, or by 0.3 for an early metal's d and 0.7 for a metal's p."}, "notes": ["Our DFT code projects the states on free atoms' orbitals, made orthogonal by Löwdin's method, and our own script averages over energy, so counts and shares are approximate.", "A shell's centre is the mean energy of the middle 80% of its filled states, over all its element's atoms, and its marks are the means around their 10% and 90% points. Its count includes its share of the bonds, so a formally empty shell has one too.", "What a shell has below the lowest energy that is counted, as in the 2s bands of N, O and F, is left out, so its count can be short.", "Energies are from the valence-band top, and states are counted down to −12 eV. A shell may have gaps between its marks, so its centre is a mean and needn't be a level. Weight in a distant band can pull a mark far out, and the centre too.", "The shares of the highest filled and the lowest empty state are means over any states that are degenerate with them. Those within 0.3 eV can differ, since a flatter band nearby can outweigh that state.", "The remaining notes are on the crystal's structure and ground state.", "The gap of a halide in r²SCAN is typically 25 to 35% too narrow, by our tests."], "caution": "Some of these results are doubtful; see the notes after them.", "values": {"filled_shells": {"F 2p": {"electrons_per_atom": 5.6, "centre_eV": -1.69, "lower_mark_eV": -4.0, "upper_mark_eV": -0.3}}, "shares_within_0.3_eV_of_the_valence_band_top_percent": {"F 2p": 99, "the rest": 1}, "shares_within_0.3_eV_of_the_conduction_band_bottom_percent": {"F 2p": 1, "the rest": 99}, "shares_of_the_highest_filled_state_percent": {"F 2p": 100}, "shares_of_the_lowest_empty_state_percent": {"the rest": 100}}, "structure": {"cell": {"a": 4.68, "c": 5.139}, "sites": [["Be", "3a", 0.4631, 0, "1/3"], ["F", "6c", 0.1339, 0.7213, 0.4441]], "relaxed_in": "r²SCAN", "starting_structure": "a measured one from the Crystallography Open Database"}, "ground_state": {"method": "r²SCAN", "program": "our DFT code", "energy_above_hull_meV_per_atom": 0, "magnetic_order": "none"}, "notes_on_the_results": {"notes": ["The rest of the states lies in shells that aren't named, such as most elements' outer s, or in no orbital, as between the atoms. At the conduction-band bottom it is so large that the named shells are a poor description."]}, "run_times": {"this_property": ["Our DFT code, r²SCAN single point with density of states (9 atoms, 180 k-points, 2,156-point k-mesh for the density of states): 7 s on 16 vCPUs (AMD EPYC)."]}}